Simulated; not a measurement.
{"series": "dissociative adsorption, as the crystal changes (reaction: SiH₄(g) → SiH₃* + H*; face: (001)-2×4 with mixed dimers; cover of the other sites: none; site: the two atoms of one dimer)", "what_changes": "the crystal", "about": "These values are gathered from the members' own records, and the series may have further members that aren't given here. A pair of members is compared in the methods that have both. The methods disagree on it if two put it in opposite orders, each by more than any stated margin, and it's otherwise too close to tell if one is within that margin. Signs are counted likewise. A percentage is null where the mean size is within the margin. Agreement between methods doesn't show that they're right.", "quantities": [{"quantity": "the barrier from the lowest earlier minimum on the surface to the saddle, in eV", "methods_and_checks": ["Plane-wave PAW DFT on slabs in the DFT code, with no zero-point terms. A learned potential proposed the structures, r²SCAN+rVV10 converged them, and any other method is a single point on those. This sort of step missed our check against measurements. Against 3 measured activation energies of hydrides' and HCl's sticking on Si(001) and Ge(001), with zero-point terms added and the lowest of our mechanisms for each, r²SCAN+rVV10 was off by 0.33 eV on average (98% of their mean size), and too low in each. On the same structures the error was 0.26 eV (77%) in HSE06-D3(BJ), 0.21 eV (62%) in rev-vdW-DF2, 0.19 eV (57%) in RPBE. An apparent activation energy of sticking is only a rough measure of the saddle's energy from the gas. RPBE has no dispersion term, so can put a state that dispersion binds, as it does a large adsorbed molecule, far too high. The methods' agreement is therefore also counted without it."], "members": [{"member": "GaP, at the two atoms of one dimer (bare Ga and bare P)", "r²SCAN+rVV10": 0.59, "HSE06-D3(BJ)": 0.58, "rev-vdW-DF2": 0.67, "RPBE": 0.71, "ωB97M-V": 0.81}, {"member": "InP, at the two atoms of one dimer (bare In and bare P)", "r²SCAN+rVV10": 0.76, "HSE06-D3(BJ)": 0.72, "rev-vdW-DF2": 0.8, "RPBE": 0.86, "ωB97M-V": 0.95}], "agreement": {"margin": 0.03, "all methods but RPBE": {"on_each_member's_sign": {"agree": 2, "disagree": 0}, "on_each_pair's_order": {"agree": 1, "disagree": 0}}, "all methods": {"on_each_member's_sign": {"agree": 2, "disagree": 0}, "on_each_pair's_order": {"agree": 1, "disagree": 0}}, "HSE06-D3(BJ) against r²SCAN+rVV10": {"on_each_member's_sign": {"agree": 2, "disagree": 0}, "on_each_pair's_order": {"agree": 1, "disagree": 0}, "mean_difference": -0.025, "mean_absolute_difference_as_percent_of_the_mean_size": 3.7, "mean_absolute_difference_in_changes_between_members_as_percent_of_their_mean_size": 17.6}, "rev-vdW-DF2 against r²SCAN+rVV10": {"on_each_member's_sign": {"agree": 2, "disagree": 0}, "on_each_pair's_order": {"agree": 1, "disagree": 0}, "mean_difference": 0.06, "mean_absolute_difference_as_percent_of_the_mean_size": 8.9, "mean_absolute_difference_in_changes_between_members_as_percent_of_their_mean_size": 23.5}, "ωB97M-V against r²SCAN+rVV10": {"on_each_member's_sign": {"agree": 2, "disagree": 0}, "on_each_pair's_order": {"agree": 1, "disagree": 0}, "mean_difference": 0.205, "mean_absolute_difference_as_percent_of_the_mean_size": 30.4, "mean_absolute_difference_in_changes_between_members_as_percent_of_their_mean_size": 17.6}, "RPBE against r²SCAN+rVV10": {"on_each_member's_sign": {"agree": 2, "disagree": 0}, "on_each_pair's_order": {"agree": 1, "disagree": 0}, "mean_difference": 0.11, "mean_absolute_difference_as_percent_of_the_mean_size": 16.3, "mean_absolute_difference_in_changes_between_members_as_percent_of_their_mean_size": 11.8}}}, {"quantity": "the largest rise on the whole way from the reactants to the products, any desorption included, in eV", "methods_and_checks": ["Plane-wave PAW DFT on slabs in the DFT code, with no zero-point terms. A learned potential proposed the structures, r²SCAN+rVV10 converged them, and any other method is a single point on those. This sort of step missed our check against measurements. Against 3 measured activation energies of hydrides' and HCl's sticking on Si(001) and Ge(001), with zero-point terms added and the lowest of our mechanisms for each, r²SCAN+rVV10 was off by 0.33 eV on average (98% of their mean size), and too low in each. On the same structures the error was 0.26 eV (77%) in HSE06-D3(BJ), 0.21 eV (62%) in rev-vdW-DF2, 0.19 eV (57%) in RPBE. An apparent activation energy of sticking is only a rough measure of the saddle's energy from the gas. RPBE has no dispersion term, so can put a state that dispersion binds, as it does a large adsorbed molecule, far too high. The methods' agreement is therefore also counted without it."], "members": [{"member": "GaP, at the two atoms of one dimer (bare Ga and bare P)", "r²SCAN+rVV10": 0.59, "HSE06-D3(BJ)": 0.58, "rev-vdW-DF2": 0.67, "RPBE": 0.76, "ωB97M-V": 0.81}, {"member": "InP, at the two atoms of one dimer (bare In and bare P)", "r²SCAN+rVV10": 0.76, "HSE06-D3(BJ)": 0.72, "rev-vdW-DF2": 0.8, "RPBE": 0.92, "ωB97M-V": 0.95}], "agreement": {"margin": 0.03, "all methods but RPBE": {"on_each_member's_sign": {"agree": 2, "disagree": 0}, "on_each_pair's_order": {"agree": 1, "disagree": 0}}, "all methods": {"on_each_member's_sign": {"agree": 2, "disagree": 0}, "on_each_pair's_order": {"agree": 1, "disagree": 0}}, "HSE06-D3(BJ) against r²SCAN+rVV10": {"on_each_member's_sign": {"agree": 2, "disagree": 0}, "on_each_pair's_order": {"agree": 1, "disagree": 0}, "mean_difference": -0.025, "mean_absolute_difference_as_percent_of_the_mean_size": 3.7, "mean_absolute_difference_in_changes_between_members_as_percent_of_their_mean_size": 17.6}, "rev-vdW-DF2 against r²SCAN+rVV10": {"on_each_member's_sign": {"agree": 2, "disagree": 0}, "on_each_pair's_order": {"agree": 1, "disagree": 0}, "mean_difference": 0.06, "mean_absolute_difference_as_percent_of_the_mean_size": 8.9, "mean_absolute_difference_in_changes_between_members_as_percent_of_their_mean_size": 23.5}, "ωB97M-V against r²SCAN+rVV10": {"on_each_member's_sign": {"agree": 2, "disagree": 0}, "on_each_pair's_order": {"agree": 1, "disagree": 0}, "mean_difference": 0.205, "mean_absolute_difference_as_percent_of_the_mean_size": 30.4, "mean_absolute_difference_in_changes_between_members_as_percent_of_their_mean_size": 17.6}, "RPBE against r²SCAN+rVV10": {"on_each_member's_sign": {"agree": 2, "disagree": 0}, "on_each_pair's_order": {"agree": 1, "disagree": 0}, "mean_difference": 0.165, "mean_absolute_difference_as_percent_of_the_mean_size": 24.4, "mean_absolute_difference_in_changes_between_members_as_percent_of_their_mean_size": 5.9}}}, {"quantity": "the saddle's energy from the gas, in eV", "methods_and_checks": ["Plane-wave PAW DFT on slabs in the DFT code, with no zero-point terms. A learned potential proposed the structures, r²SCAN+rVV10 converged them, and any other method is a single point on those. This sort of step missed our check against measurements. Against 3 measured activation energies of hydrides' and HCl's sticking on Si(001) and Ge(001), with zero-point terms added and the lowest of our mechanisms for each, r²SCAN+rVV10 was off by 0.33 eV on average (98% of their mean size), and too low in each. On the same structures the error was 0.26 eV (77%) in HSE06-D3(BJ), 0.21 eV (62%) in rev-vdW-DF2, 0.19 eV (57%) in RPBE. An apparent activation energy of sticking is only a rough measure of the saddle's energy from the gas. RPBE has no dispersion term, so can put a state that dispersion binds, as it does a large adsorbed molecule, far too high. The methods' agreement is therefore also counted without it."], "members": [{"member": "GaP, at the two atoms of one dimer (bare Ga and bare P)", "r²SCAN+rVV10": 0.34, "HSE06-D3(BJ)": 0.28, "rev-vdW-DF2": 0.48, "RPBE": 0.76, "ωB97M-V": 0.56}, {"member": "InP, at the two atoms of one dimer (bare In and bare P)", "r²SCAN+rVV10": 0.54, "HSE06-D3(BJ)": 0.46, "rev-vdW-DF2": 0.65, "RPBE": 0.92, "ωB97M-V": 0.72}], "agreement": {"margin": 0.03, "all methods but RPBE": {"on_each_member's_sign": {"agree": 2, "disagree": 0}, "on_each_pair's_order": {"agree": 1, "disagree": 0}}, "all methods": {"on_each_member's_sign": {"agree": 2, "disagree": 0}, "on_each_pair's_order": {"agree": 1, "disagree": 0}}, "HSE06-D3(BJ) against r²SCAN+rVV10": {"on_each_member's_sign": {"agree": 2, "disagree": 0}, "on_each_pair's_order": {"agree": 1, "disagree": 0}, "mean_difference": -0.07, "mean_absolute_difference_as_percent_of_the_mean_size": 15.9, "mean_absolute_difference_in_changes_between_members_as_percent_of_their_mean_size": 10.0}, "rev-vdW-DF2 against r²SCAN+rVV10": {"on_each_member's_sign": {"agree": 2, "disagree": 0}, "on_each_pair's_order": {"agree": 1, "disagree": 0}, "mean_difference": 0.125, "mean_absolute_difference_as_percent_of_the_mean_size": 28.4, "mean_absolute_difference_in_changes_between_members_as_percent_of_their_mean_size": 15.0}, "ωB97M-V against r²SCAN+rVV10": {"on_each_member's_sign": {"agree": 2, "disagree": 0}, "on_each_pair's_order": {"agree": 1, "disagree": 0}, "mean_difference": 0.2, "mean_absolute_difference_as_percent_of_the_mean_size": 45.5, "mean_absolute_difference_in_changes_between_members_as_percent_of_their_mean_size": 20.0}, "RPBE against r²SCAN+rVV10": {"on_each_member's_sign": {"agree": 2, "disagree": 0}, "on_each_pair's_order": {"agree": 1, "disagree": 0}, "mean_difference": 0.4, "mean_absolute_difference_as_percent_of_the_mean_size": 90.9, "mean_absolute_difference_in_changes_between_members_as_percent_of_their_mean_size": 20.0}}}, {"quantity": "the adsorption energy, in eV", "methods_and_checks": ["Plane-wave PAW DFT on slabs in the DFT code, with no zero-point terms. A learned potential proposed the structures, r²SCAN+rVV10 converged them, and any other method is a single point on those. This sort of step missed our check against measurements. Against 3 measured activation energies of hydrides' and HCl's sticking on Si(001) and Ge(001), with zero-point terms added and the lowest of our mechanisms for each, r²SCAN+rVV10 was off by 0.33 eV on average (98% of their mean size), and too low in each. On the same structures the error was 0.26 eV (77%) in HSE06-D3(BJ), 0.21 eV (62%) in rev-vdW-DF2, 0.19 eV (57%) in RPBE. An apparent activation energy of sticking is only a rough measure of the saddle's energy from the gas. RPBE has no dispersion term, so can put a state that dispersion binds, as it does a large adsorbed molecule, far too high. The methods' agreement is therefore also counted without it."], "members": [{"member": "GaP, at the two atoms of one dimer (bare Ga and bare P)", "r²SCAN+rVV10": -0.25, "HSE06-D3(BJ)": -0.3, "rev-vdW-DF2": -0.19, "RPBE": 0.05, "ωB97M-V": -0.25}, {"member": "InP, at the two atoms of one dimer (bare In and bare P)", "r²SCAN+rVV10": -0.22, "HSE06-D3(BJ)": -0.26, "rev-vdW-DF2": -0.16, "RPBE": 0.06, "ωB97M-V": -0.23}], "agreement": {"margin": 0.03, "all methods but RPBE": {"on_each_member's_sign": {"agree": 2, "disagree": 0}, "on_each_pair's_order": {"agree": 0, "disagree": 0, "too_close_to_tell": 1}}, "all methods": {"on_each_member's_sign": {"agree": 0, "disagree": 2}, "on_each_pair's_order": {"agree": 0, "disagree": 0, "too_close_to_tell": 1}}, "HSE06-D3(BJ) against r²SCAN+rVV10": {"on_each_member's_sign": {"agree": 2, "disagree": 0}, "on_each_pair's_order": {"agree": 0, "disagree": 0, "too_close_to_tell": 1}, "mean_difference": -0.045, "mean_absolute_difference_as_percent_of_the_mean_size": 19.1, "mean_absolute_difference_in_changes_between_members_as_percent_of_their_mean_size": null}, "rev-vdW-DF2 against r²SCAN+rVV10": {"on_each_member's_sign": {"agree": 2, "disagree": 0}, "on_each_pair's_order": {"agree": 0, "disagree": 0, "too_close_to_tell": 1}, "mean_difference": 0.06, "mean_absolute_difference_as_percent_of_the_mean_size": 25.5, "mean_absolute_difference_in_changes_between_members_as_percent_of_their_mean_size": null}, "ωB97M-V against r²SCAN+rVV10": {"on_each_member's_sign": {"agree": 2, "disagree": 0}, "on_each_pair's_order": {"agree": 0, "disagree": 0, "too_close_to_tell": 1}, "mean_difference": -0.005, "mean_absolute_difference_as_percent_of_the_mean_size": 2.1, "mean_absolute_difference_in_changes_between_members_as_percent_of_their_mean_size": null}, "RPBE against r²SCAN+rVV10": {"on_each_member's_sign": {"agree": 0, "disagree": 2}, "on_each_pair's_order": {"agree": 0, "disagree": 0, "too_close_to_tell": 1}, "mean_difference": 0.29, "mean_absolute_difference_as_percent_of_the_mean_size": 123.4, "mean_absolute_difference_in_changes_between_members_as_percent_of_their_mean_size": null}}}, {"quantity": "the reaction energy, in eV", "methods_and_checks": ["Plane-wave PAW DFT on slabs in the DFT code, with no zero-point terms. A learned potential proposed the structures, r²SCAN+rVV10 converged them, and any other method is a single point on those. This sort of step missed our check against measurements. Against 3 measured activation energies of hydrides' and HCl's sticking on Si(001) and Ge(001), with zero-point terms added and the lowest of our mechanisms for each, r²SCAN+rVV10 was off by 0.33 eV on average (98% of their mean size), and too low in each. On the same structures the error was 0.26 eV (77%) in HSE06-D3(BJ), 0.21 eV (62%) in rev-vdW-DF2, 0.19 eV (57%) in RPBE. An apparent activation energy of sticking is only a rough measure of the saddle's energy from the gas. RPBE has no dispersion term, so can put a state that dispersion binds, as it does a large adsorbed molecule, far too high. The methods' agreement is therefore also counted without it."], "members": [{"member": "GaP, at the two atoms of one dimer (bare Ga and bare P)", "r²SCAN+rVV10": -0.91, "HSE06-D3(BJ)": -1.03, "rev-vdW-DF2": -0.75, "RPBE": -0.42, "ωB97M-V": -0.9}, {"member": "InP, at the two atoms of one dimer (bare In and bare P)", "r²SCAN+rVV10": -0.72, "HSE06-D3(BJ)": -0.86, "rev-vdW-DF2": -0.57, "RPBE": -0.26, "ωB97M-V": -0.76}], "agreement": {"margin": 0.03, "all methods but RPBE": {"on_each_member's_sign": {"agree": 2, "disagree": 0}, "on_each_pair's_order": {"agree": 1, "disagree": 0}}, "all methods": {"on_each_member's_sign": {"agree": 2, "disagree": 0}, "on_each_pair's_order": {"agree": 1, "disagree": 0}}, "HSE06-D3(BJ) against r²SCAN+rVV10": {"on_each_member's_sign": {"agree": 2, "disagree": 0}, "on_each_pair's_order": {"agree": 1, "disagree": 0}, "mean_difference": -0.13, "mean_absolute_difference_as_percent_of_the_mean_size": 16.0, "mean_absolute_difference_in_changes_between_members_as_percent_of_their_mean_size": 10.5}, "rev-vdW-DF2 against r²SCAN+rVV10": {"on_each_member's_sign": {"agree": 2, "disagree": 0}, "on_each_pair's_order": {"agree": 1, "disagree": 0}, "mean_difference": 0.155, "mean_absolute_difference_as_percent_of_the_mean_size": 19.0, "mean_absolute_difference_in_changes_between_members_as_percent_of_their_mean_size": 5.3}, "ωB97M-V against r²SCAN+rVV10": {"on_each_member's_sign": {"agree": 2, "disagree": 0}, "on_each_pair's_order": {"agree": 1, "disagree": 0}, "mean_difference": -0.015, "mean_absolute_difference_as_percent_of_the_mean_size": 3.1, "mean_absolute_difference_in_changes_between_members_as_percent_of_their_mean_size": 26.3}, "RPBE against r²SCAN+rVV10": {"on_each_member's_sign": {"agree": 2, "disagree": 0}, "on_each_pair's_order": {"agree": 1, "disagree": 0}, "mean_difference": 0.475, "mean_absolute_difference_as_percent_of_the_mean_size": 58.3, "mean_absolute_difference_in_changes_between_members_as_percent_of_their_mean_size": 15.8}}}]}